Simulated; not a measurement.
{"formula": "Cs3Rb2AgCl6", "space_group": "C2/m", "property": "band gap", "method": {"name": "HSE06, without phonons or spin–orbit coupling, but for the values that name the coupling", "program": "dft"}, "caution": "The crystal's structure or ground state is in some doubt; see the notes after the results.", "structure": {"cell": {"a": 7.991, "b": 13.648, "c": 8.069, "beta": 109.34}, "sites": [["Cs", "2a", 0, 0, 0], ["Cs", "4g", 0, 0.3234, 0], ["Rb", "4h", 0, 0.1636, 0.5], ["Ag", "2d", 0, 0.5, 0.5], ["Cl", "4i", 0.2678, 0, 0.7314], ["Cl", "8j", 0.2828, 0.1492, 0.291]], "relaxed_in": "r²SCAN+rVV10", "starting_structure": "a calculated one from the Alexandria database"}, "values": {"band_gap_eV": 4.7, "gap_type": "direct", "valence_top_at": "Γ", "conduction_bottom_at": "Γ", "least_direct_gap_eV": 4.7, "band_gap_with_spin_orbit_eV": 4.67}, "ground_state": {"method": "r²SCAN+rVV10", "program": "dft", "energy_above_hull_meV_per_atom": 73, "band_gap_eV": 3.63, "magnetic_order": "none"}, "notes_on_the_results": {"notes": ["The gap with spin–orbit coupling is HSE06's, less the 0.03 eV that the coupling takes from the gap in r²SCAN on this structure.", "The remaining notes are on the crystal's structure and ground state.", "The crystal's relaxation moved far from the starting structure."], "on_the_method": {"known_error": "In our tests on ten ionic halides to which it gave 4 to 6 eV, HSE06 was 1.1 to 2.6 eV narrower than the measured band gap."}}, "run_times": {"this_property": ["HSE06 single point with band energies (12 atoms, 18 k-points, bands at 4 k-points): 25 s on 16 vCPUs (Intel Xeon).", "r²SCAN single point, 2 runs (12 atoms): 9 s (3×3×3 k-mesh) and 30 s (96 k-points) on 4 vCPUs (Intel Xeon).", "r²SCAN single point with band energies (12 atoms, 3×3×3 k-mesh, bands at 80 k-points): 10 s on 16 vCPUs (Intel Xeon).", "r²SCAN single point with band energies (12 atoms, 3×3×3 k-mesh, bands at 5 k-points): 15 s on 4 vCPUs (Intel Xeon).", "r²SCAN+SOC single point with band energies (12 atoms, 3×3×3 k-mesh, with a search for the band edges over many further k-points): 22 s on 16 vCPUs (Intel Xeon).", "Together these used 19 vCPU-minutes.", "Of these, the runs added for a study of the band edges with spin–orbit coupling (methods run: r²SCAN, r²SCAN+SOC) used 12 vCPU-minutes.", "A calculation may also rest on runs that weren't added for it."]}}